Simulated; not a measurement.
{"formula": "Li(O2)4", "space_group": "R-3m", "property": "surface energy and work function", "of": {"face": "(2 1 -3 1)", "terminations": ["2 O, with 2 O at 0.21 Å beneath it as cut", "2 O, with Li at 0.10 Å beneath it as cut"]}, "method": {"name": "r²SCAN+rVV10 on a slab", "program": "dft", "known_error": "In our r²SCAN tests on four faces of Fe and Ni, work functions were 0.25 to 1.0 eV too low, and Fe's mean surface energy matched measurement; other magnets' are untested."}, "notes": ["The surface stress is rough: in our test on one face of a metal, it went from 0.8 to 1.9 N/m with the mesh and the thickness.", "The moments are sizes, for each element's outermost atoms, however deep those lie. Each is within a sphere whose radius is about 0.4 of its atom's shortest bond, so a change in that bond at the face changes the value by that alone.", "The cut breaks 5.3 Li–O (2.07 Å) bonds per nm², for the two new faces together.", "The slab's two sides differ, so its energy and stress are their means, and any pair of numbers is in the order of the terminations.", "The slab is bare and stoichiometric. A learned potential (PET-OMat) chose its cut and starting positions, from which r²SCAN+rVV10 relaxed it, with its middle held. A reconstruction may have been missed, and no other thickness was tried.", "The remaining notes are on the crystal's structure and ground state.", "r²SCAN+rVV10 can give a metal moments that are too large, or that the real one lacks, and can choose the wrong order."], "caution": "Some of these results are doubtful; see the notes after them.", "structure": {"cell": {"a": 5.662, "c": 11.28}, "sites": [["Li", "3a", 0, 0, 0], ["O", "6c", 0, 0, 0.4467], ["O", "18h", 0.1653, 0.8347, 0.7784]], "relaxed_in": "r²SCAN+rVV10", "starting_structure": "a calculated one from the Materials Project", "slab": {"atoms": 54, "thickness_A": 11.0, "surface_cell": {"a": 4.98, "b": 11.46, "gamma": 91.6}}}, "values": {"mean_surface_energy_J_per_m2": 0.29, "work_function_eV": [4.87, 5.14], "mean_tensile_surface_stress_averaged_over_directions_N_per_m": -0.1, "outer_atoms_move_out_from_slab_middle_A": [{"O": {"least": -0.03, "greatest": 0.22}}, {"O": {"least": -0.09, "greatest": 0.01}}], "moment_within_spheres_of_topmost_atoms_μB": [{"O": 0.54}, {"O": 0.56}], "their_moment_within_spheres_in_the_crystal_μB": [{"O": 0.51}, {"O": 0.49}]}, "ground_state": {"method": "r²SCAN+rVV10", "program": "dft", "energy_above_hull_meV_per_atom": 43, "magnetic_order": "ferrimagnetic", "kind_of_order_is_decided_in_this_method": false}, "notes_on_the_results": {"notes": ["Those differ slightly, which adds to the error of any difference between the runs, and can by itself fail a check.", "Relaxing moves Li atoms by up to 2.7 Å, so the values are of a face that has rearranged, and may no longer end as it was cut.", "The final run leaves forces of up to 0.84 eV/Å, so the slab isn't fully relaxed.", "The slab was started in the crystal's magnetic order, and no other was tried, but the spins of some O atoms near a face turned over.", "The atoms of so soft a crystal can stay where the learned potential left them, with forces under the limit, so the outer atoms' moves are unsure.", "Another cut of this face gives 0.26 J/m², as the mean of its two sides.", "The remaining notes are on the crystal's structure and ground state.", "The crystal's relaxation began in space group P1 with 9 atoms in the primitive cell, and ended within 0.03 Å of the higher symmetry of space group R-3m.", "The crystal's strongest bonds, judged by their lengths, formed chains before its relaxation, and now form a three-dimensional network.", "Learned potentials relaxed some other structures of this formula and put them higher, and DFT didn't calculate them, so one may still be lower.", "The magnetic order is undecided, since the lowest states are too close to rank with confidence.", "The crystal's O₂ or O₃ groups have unpaired electrons, which r²SCAN+rVV10 spreads into a band. The superoxides of K, Rb and Cs are really insulators (Kováčik et al., 2012, arXiv:1206.1423), and this crystal may well be one too."]}, "run_times": {"this_property": ["The learned potential PET-OMat, first guess at the structure, which DFT may not use (9 atoms): 12 s on 4 vCPUs (AMD EPYC).", "The learned potential PET-OMat, screening and relaxations of candidate slabs, 3 runs (at most 96 atoms): from 3.3 min (1 face) to 11 min (12 faces) on 16 vCPUs (AMD EPYC), summing to 18 min.", "r²SCAN+rVV10 relaxation in a fixed cell, 3 runs (spin-polarised, cell with vacuum): from 3.3 min (27 atoms, 56 k-points, 20 steps) to 9.1 min (54 atoms, 32 k-points, 14 steps) on 16 vCPUs (AMD EPYC), summing to 19 min.", "r²SCAN+rVV10 single point, 7 runs (spin-polarised): from 56 s (9 atoms, 1,980 k-points) to 6.7 min (54 atoms, 55 k-points, cell with vacuum) on 16 vCPUs (AMD EPYC), summing to 19 min.", "r²SCAN+rVV10 relaxation in a fixed cell, with its SCF unconverged (54 atoms, 32 k-points, spin-polarised, cell with vacuum, 1 step): 27 min on 16 vCPUs (AMD EPYC).", "r²SCAN+rVV10 relaxation in a fixed cell (54 atoms, 32 k-points, spin-polarised, cell with vacuum, 25 steps): 3.5 h on 32 vCPUs (AMD EPYC).", "Together these used 134 vCPU-hours.", "These runs were for 4 cuts of its faces together."]}}